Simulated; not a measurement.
{"formula": "YbSbI6", "space_group": "C2", "property": "altermagnetism and spin splitting", "method": {"name": "r²SCAN+rVV10", "program": "dft", "known_error": "Its classing of a given order agreed with a second analysis for all 137 antiferromagnets in our tests, so it is as sure as the calculated order and structure."}, "notes": ["These values belong to the calculated collinear order, which may well not be the real one, and another order would have others.", "The values leave out spin–orbit coupling.", "The remaining notes are on the crystal's structure and ground state.", "r²SCAN binds trivalent Yb too weakly, by about 0.6 eV for each Yb atom beyond its usual error, and divalent YbCl₂ by 0.4, in our tests against measurement. It also puts Yb's filled 4f levels too high, which narrows the gap of a compound of divalent Yb or closes it.", "r²SCAN+rVV10 can give a metal moments that are too large, or that the real one lacks, and can choose the wrong order."], "caution": "The crystal's structure or ground state is in some doubt; see the notes after the results.", "structure": {"cell": {"a": 7.411, "b": 12.908, "c": 7.34, "beta": 110.04}, "sites": [["Yb", "2a", 0, 0, 0], ["Sb", "2a", 0, 0.3324, 0], ["I", "4c", 0.2453, 0.1671, 0.2557], ["I", "4c", 0.2469, 0.3347, 0.7501], ["I", "4c", 0.2459, 0.9958, 0.7467]], "relaxed_in": "r²SCAN+rVV10", "starting_structure": "a guess, made by putting other elements into another crystal's structure, and relaxing or resizing it with learned potentials"}, "values": {"is_altermagnet": false, "largest_spin_moment_within_a_sphere_μB": 0.6}, "ground_state": {"method": "r²SCAN+rVV10", "program": "dft", "energy_above_hull_meV_per_atom": 1, "magnetic_order": "antiferromagnetic", "kind_of_order_is_decided_in_this_method": false}, "notes_on_the_results": {"notes": ["In the calculated order, spins are parallel out to 7.41 Å, and opposed in all of the Yb–Yb pairs at 7.44 Å and in none at 8.46 Å. The real crystal's pattern can be another.", "It isn't an altermagnet, since a translation takes one spin's atoms to the other's, which makes the two spins' bands the same at every k-point. None of the orders that were searched is one.", "The remaining notes are on the crystal's structure and ground state.", "The magnetic order is undecided, since the lowest states are too close to rank with confidence.", "With an open 4f shell on Yb, the crystal may really have a gap: in our tests r²SCAN left none in NaYbS₂, to which HSE06 gave 2.2 eV.", "Spin–orbit coupling takes the ground state's density of states at the Fermi level from 0.88 to 1.05 per eV per atom. So large a change may come from a sharp peak, and is then unreliable."]}}